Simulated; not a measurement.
{"step": "NH3* → NH2* + H*", "face": "Mo₅Si₃(110)", "about": "Part of a network of reactions for the thermal atomic layer deposition of Mo5Si3 on itself. The slab was cut from the crystal at rev-vdW-DF2's lattice (a = 9.661, c = 4.905 Å), and is 6.8 Å thick, with its lowest 39% of atoms held and Si outermost. In rev-vdW-DF2 it had the lowest surface energy of 18 endings of 3 low-index faces that aren't polar, each in its smallest cell, at chemical potentials midway between those of the film's equilibria with its two neighbouring solids. In rev-vdW-DF2's tests of this slab with Cl, CO and an adatom, a finer k-mesh than the energies' moved an energy of adsorption by up to 0.01 eV (0.7%), a wider cell (where the site was the same) by 0.010 eV (0.5%), and more held layers by 0.11 eV (5.8%), where the percentages are of those energies' mean size.", "method": "Plane-wave PAW DFT in our DFT code. rev-vdW-DF2 made the structures and vibrations, from starts that learned potentials proposed, and r²SCAN+rVV10, optB88-vdW and RPBE are single points on those structures. optB88-vdW is close kin to rev-vdW-DF2, so their agreement shows little, and RPBE has no dispersion, so it binds large fragments too weakly. A star marks what is adsorbed. Each fragment is alone in its cell on a clean face, where a film that grows is crowded and rough. Energies are electronic, with no zero-point energy unless they say so. The slab is Mo30Si24, with its lowest 21 atoms held, in a cell of 1.01 nm² by 22.5 Å, with a dipole correction. Its k-mesh is 2×2 shifted for structures and 3×3 for energies, which are extrapolated from a Gaussian smearing of 0.2 eV. Each energy had a search for lower electronic states. rev-vdW-DF2's also tested for a magnet, and the other methods have spin only where it found one. Wavenumbers are with the slab held still, so by the reduced mass the stretch of a bond to one of its atoms is too low, by up to about half where that atom is much the lighter. Reactants and products are each at their lowest found, and apart, from runs that aren't among those timed here. Free molecules and solids were relaxed in rev-vdW-DF2 too, in cells and meshes of their own, and each method has one cutoff for them and the slab. Atoms count as bonded within 1.22 times the sum of their covalent radii plus 0.1 Å, and hollows of different stacking aren't told apart.", "search": "The learned potential PET-MAD began 18 scans and 40 guesses with the bonds half made, and refined the lowest, which it also tried at 24 other places. Another learned potential climbed from 32 copies of the lowest tops. DFT tried 1 of the lowest paths, and a lower one may exist. Moves between sites and conformers are taken to be faster than the step. One calculator jumped between all these structures, which is the likely cause of any warning on its trajectory's energy.", "known_errors": ["Against 15 barriers of small molecules on Ru, Rh, Ir and NiAl, derived from measurements (three are those of functionals that match molecular beams, one of them RPBE), the mean absolute error was 0.41 eV (46% of the mean size) in rev-vdW-DF2, 0.50 (55%) in r²SCAN+rVV10, 0.35 (39%) in optB88-vdW and 0.16 (18%) in RPBE. On average rev-vdW-DF2 put the 7 from the gas 0.56 eV (77%) too low, the 5 splittings on the surface 0.29 eV (31%) too low and the 3 recombinations 0.28 eV (22%) too high. In rev-vdW-DF2, 29 differences between them of over 0.2 eV (0.87 on average) were 58% off, and 86% had the right sign. So rev-vdW-DF2 missed our pass mark (0.2 eV and 25%, with differences under 50% off and 85% right in sign). RPBE met it. Trends between faces are barely tested. No measured case had a halogen, a precursor or a large ligand, or was on Mo or a silicide.", "A random 162 steps were searched again on PET-MAD alone, about three times as hard and from another seed. In rev-vdW-DF2 its top was over 0.1 eV lower (about 14% of a typical barrier) in 24, and that much higher in 11. Only 10 of the lower ones were converged saddles that lead to the products, and those were at most 0.5 eV lower.", "As a test of the program alone, VASP made r²SCAN+rVV10 single points on the same structures for 1099 steps of smaller fragments without spin. Its barriers differed from our DFT code's by a mean 0.004 eV (0.6% of their mean size), and by at most 0.03."], "outcome": "The top is a saddle that was converged on DFT's forces, with a negative curvature along its mode. DFT relaxations from its two sides gave the structures before and after it. Those could stop at 0.05 eV/Å, so either may be a shelf and no true minimum.", "top_above_the_reactants_eV": {"rev-vdW-DF2": 0.88, "r²SCAN+rVV10": 0.93, "optB88-vdW": 0.92, "RPBE": 0.99, "range": "0.11 eV, 12% of their mean size (0.05 eV without RPBE)"}, "top_above_the_free_molecule_eV": {"rev-vdW-DF2": -0.05, "r²SCAN+rVV10": -0.08, "optB88-vdW": 0.0, "RPBE": 0.55, "range": "0.63 eV, 371% of their mean size (0.08 eV without RPBE)", "signs": "differ, but only by RPBE's"}, "reaction_energy_eV": {"rev-vdW-DF2": -0.86, "r²SCAN+rVV10": -0.89, "optB88-vdW": -0.87, "RPBE": -0.74, "range": "0.15 eV, 18% of their mean size (0.03 eV without RPBE)", "signs": "agree"}, "rates": {"about": "By transition-state theory, at kT/h over the highest in free energy of the top and the two sides, with no tunnelling, diffusion or count of equivalent paths. Where two fragments meet, a constant is per site, and is to be multiplied by both coverages. The adsorbate's atoms vibrate harmonically on a rigid slab, with imaginary modes and those under 50 cm⁻¹ raised to that, which understates the entropy of what is loosely bound.", "°C": [200, 300, 400], "forward": {"rev-vdW-DF2_zero_point_change_to_the_top_eV": -0.15, "rev-vdW-DF2_prefactor_over_the_top_at_300_°C_per_s": "8.8e+11", "log10_rate_constant_per_s": {"rev-vdW-DF2": [4.2, 5.6, 6.5], "r²SCAN+rVV10": [3.7, 5.1, 6.2], "optB88-vdW": [3.7, 5.2, 6.2], "RPBE": [3.0, 4.6, 5.7], "range": [1.2, 1.0, 0.8], "range_without_RPBE": [0.5, 0.5, 0.3]}}, "backward": {"rev-vdW-DF2_zero_point_change_to_the_top_eV": -0.04, "rev-vdW-DF2_prefactor_over_the_top_at_300_°C_per_s": "1.3e+13", "log10_rate_constant_per_s": {"rev-vdW-DF2": [-5.0, -1.8, 0.5], "r²SCAN+rVV10": [-5.9, -2.6, -0.2], "optB88-vdW": [-5.6, -2.3, 0.0], "RPBE": [-5.0, -1.8, 0.5], "range": [0.9, 0.8, 0.7], "range_without_RPBE": [0.9, 0.8, 0.7]}}, "from_the_gas": {"about": "Of an ideal gas that is trapped at every collision, and then either leaves or takes this step, on 15 sites a nm².", "collisions_per_site_and_s_at_10_Pa": [20000.0, 18000.0, 16000.0], "log10_chance_per_collision": {"rev-vdW-DF2": [-2.5, -2.6, -2.7], "r²SCAN+rVV10": [-2.1, -2.3, -2.4], "optB88-vdW": [-3.0, -3.0, -3.0], "RPBE": [-8.8, -7.8, -7.1], "range": [6.7, 5.5, 4.7], "range_without_RPBE": [0.9, 0.7, 0.6]}}}, "in_rev-vdW-DF2": {"apart": {"NH3*": "N to 1 Mo", "H*": "H to 2 Mo", "NH2*": "N to 2 Mo"}, "along_the_path": {"before": {"eV_against_the_top_on_the_structures_mesh": -0.82, "parting_N1–H4_Å": 1.03, "bonded": "N to 1 Mo"}, "top": {"eV_against_the_top_on_the_structures_mesh": 0.0, "parting_N1–H4_Å": 1.44, "bonded": "N to 2 Mo; H to 1 Mo"}, "after": {"eV_against_the_top_on_the_structures_mesh": -0.92, "parting_N1–H4_Å": 2.44, "bonded": "N to 2 Mo; H to 1 Mo and 1 Si"}}, "at_the_top": {"bonds_to_the_slab_Å": {"N1–Mo(s)": [2.22, 2.26], "H4–Mo(s)": [1.82]}, "own_bonds_Å": {"N1–H2": 1.03, "N1–H3": 1.03}, "bader_charge_e": -0.25, "bader_charges_e": {"N1": -1.07, "H2": 0.38, "H3": 0.38, "H4": 0.06}, "work_function_eV": {"clean": 4.92, "with_it": 4.3}, "d_band_centre_of_the_bonded_atoms_when_clean_eV": -0.32, "largest_move_of_a_slab_atom_Å": 0.16, "wavenumbers_cm-1": "1220i 181 274 467 517 666 881 1023 1500 1624 3320 3402", "structure_Å": "N1 0.00 0.00 0.93; H2 0.58 -0.57 1.55; H3 -0.45 0.74 1.48; H4 -1.26 -0.70 0.84; Mo(s) 0.99 0.87 -0.86; Mo(s) -0.83 -1.05 -0.90"}}, "notes": ["No barrier was sought between the gas and its adsorbed state."], "run_times": ["a search for a fragment's poses with the learned potential PET-MAD (58 atoms): 68 s on 16 vCPUs (Intel Xeon).", "a search for a step's saddles with the learned potential PET-MAD (58 atoms): 723 s on 16 vCPUs (AMD EPYC).", "rev-vdW-DF2 search for a saddle and its ends in our DFT code, with the learned potential PET-MAD choosing the steps (58 atoms): 682 s on 16 vCPUs (Intel Xeon).", "rev-vdW-DF2 relaxation of a slab in our DFT code (54 atoms): 20 s on 16 vCPUs (AMD EPYC).", "rev-vdW-DF2 single point on a slab in our DFT code, with a search for lower electronic states, 3 runs (54 to 58 atoms): 14 to 193 s each on 16 vCPUs (AMD EPYC, Intel Xeon).", "r²SCAN+rVV10 single point on a slab in our DFT code, with a search for lower electronic states, 2 runs (54 to 58 atoms): 105 to 191 s each on 16 vCPUs (Intel Xeon).", "optB88-vdW single point on a slab in our DFT code, with a search for lower electronic states, 2 runs (54 to 58 atoms): 19 to 54 s each on 16 vCPUs (AMD EPYC, Intel Xeon).", "RPBE single point on a slab in our DFT code, with a search for lower electronic states, 2 runs (54 to 58 atoms): 16 to 28 s each on 16 vCPUs (AMD EPYC, Intel Xeon).", "searches for saddles and their ends with a learned potential, and not DFT (58 atoms): 14 s on one shared H100.", "rev-vdW-DF2 force constants of an adsorbate by finite differences in our DFT code (58 atoms): 578 s on 16 vCPUs (Intel Xeon)."]}